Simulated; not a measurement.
{"formula": "Sc6Mg5Ag", "space_group": "Cmmm", "property": "Bader charges", "method": {"name": "r²SCAN, with Bader's analysis of the density", "program": "our DFT code", "known_error": "In our tests on over 100 crystals, our DFT code's and VASP's mean charges of an element differed by 0.01 e in the median, and by about 0.3 e at most, in perchlorates, where our DFT code's match a calculation with all the electrons."}, "notes": ["Sites are numbered by element in the order of the structure's list, and are given only where an element's atoms differ by 0.05 e or more.", "A Bader charge is not an oxidation state: in a salt it's usually smaller, and in an alloy it also counts how the atoms share the space.", "Our own script averages the atoms' charges, and gives any maximum of the density on a bond between two like atoms of a non-metal or metalloid to those atoms.", "Electrons between the atoms, as in an electride, count as an atom's unless the density has a maximum there."], "caution": "Some of these results are doubtful; see the notes after them.", "values": {"mean_charges_e": {"Sc": 1.06, "Mg": null, "Ag": -2.71}, "charges_of_unlike_sites_e": {"Sc1": 1.14, "Sc2": 1.02}, "mean_basin_volumes_Å3": {"Sc": 16.9, "Mg": 25.2, "Ag": 39.6}, "electrons_outside_the_atoms_per_formula_unit": null}, "structure": {"cell": {"a": 5.054, "b": 15.156, "c": 7.081}, "sites": [["Sc", "4k", 0, 0, 0.2595], ["Sc", "8n", 0, 0.3383, 0.2555], ["Mg", "2b", 0.5, 0, 0], ["Mg", "4i", 0, 0.1686, 0], ["Mg", "4j", 0, 0.1725, 0.5], ["Ag", "2c", 0.5, 0, 0.5]], "relaxed_in": "r²SCAN", "starting_structure": "a calculated one from the Alexandria database"}, "ground_state": {"method": "r²SCAN", "program": "our DFT code", "energy_above_hull_meV_per_atom": 15, "magnetic_order": "none"}, "notes_on_the_results": {"notes": ["The density has maxima away from the nuclei, whose 0.55 electrons per formula unit belong to no atom.", "Some are so faint that a small change of the density could remove them. Mg has −0.62 e with them and about −0.73 without, so its charge is not settled."]}, "run_times": {"this_property": ["Our DFT code, r²SCAN single point with Bader charges (12 atoms, 320 k-points): 47 s on 4 vCPUs (AMD EPYC)."]}}